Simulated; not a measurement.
{"formula": "Ge8Se7S", "space_group": "P-1", "property": "vacancy", "of": {"defect": "Se vacancy", "site": ["Se", "2i", 0.358, 0.3437, 0.3496], "charge": 0}, "method": {"name": "r²SCAN+rVV10 supercell, relaxed in a fixed cell", "program": "dft", "known_error": "In 25 pure metals the vacancy's energy was 0.3 eV from the measured one on average and up to 1.1 eV off, and five vacancies other than O's in compounds with a gap were 0.2 to 1.1 eV too low; no alloy or metallic compound was checked, and of magnetic compounds only two oxides, whose O vacancies were 0.3 and 0.9 eV too high."}, "notes": ["It is in a supercell of 96 atoms that repeats every 12.4 Å.", "In the compound the chemical potential of Se is at most its element's, and wherever it is lower, the vacancy costs less by as much.", "Only the neutral defect was calculated, though in a crystal with a gap a charged one may cost less.", "An element's sites are numbered in the order in which the structure lists them."], "caution": "The crystal's structure or ground state is in some doubt; see the notes after the results.", "values": {"formation_energy_with_its_atom_put_in_its_element_eV": 2.4, "the_same_with_no_atom_moved_eV": 2.88, "element_as": "trigonal Se (space group P3_121)", "change_of_net_moment_muB": 0.0}, "structure": {"cell": {"a": 8.805, "b": 8.805, "c": 11.539, "alpha": 73.81, "beta": 73.65, "gamma": 62.17}, "sites": [["Ge", "2i", 0.088, 0.2162, 0.1227], ["Ge", "2i", 0.0898, 0.4721, 0.6256], ["Ge", "2i", 0.1533, 0.0244, 0.8768], ["Ge", "2i", 0.1587, 0.7781, 0.3762], ["Ge", "2i", 0.3332, 0.7267, 0.6297], ["Ge", "2i", 0.3495, 0.4641, 0.1214], ["Ge", "2i", 0.4004, 0.2845, 0.8785], ["Ge", "2i", 0.409, 0.0274, 0.3754], ["Se", "2i", 0.0305, 0.5211, 0.1459], ["Se", "2i", 0.1023, 0.0964, 0.3512], ["Se", "2i", 0.1471, 0.1537, 0.6481], ["Se", "2i", 0.2808, 0.7701, 0.1469], ["Se", "2i", 0.358, 0.3437, 0.3496], ["Se", "2i", 0.3936, 0.4076, 0.6505], ["Se", "2i", 0.4698, 0.9778, 0.8529], ["S", "2i", 0.2156, 0.7361, 0.8467]], "relaxed_in": "r²SCAN+rVV10", "starting_structure": "an ordered model of a disordered alloy, made by putting other elements into a structure from the Materials Project or the Crystallography Open Database and relaxing it with the learned potential PET-OMat"}, "ground_state": {"method": "r²SCAN+rVV10", "program": "dft", "energy_above_hull_meV_per_atom": 30, "magnetic_order": "none"}, "notes_on_the_results": {"notes": ["Of the sites that DFT relaxed, the cheapest is Se5.", "Relaxing moves the nearest atoms: 3 Ge by 0.27 to 0.56 Å inwards. The distances that shorten by 0.4 Å or more, to under 3.6 Å, are 1 Ge–Ge from 3.78 to 3.01 Å and 2 Ge–Ge from 4.04 to 3.25 Å.", "The crystal's gap in r²SCAN+rVV10 is 1.07 eV, and the vacancy leaves no level deep in it, and no free electrons or holes. Its filled levels lie in the valence band or near it, so any electrons that it frees lie that low, which doesn't rule out a deep donor.", "A learned potential (PET-OMat) gave DFT its first guesses. It also pushed the atoms around this vacancy to look for other minima, and found three low ones. None of those led DFT to a clearly lower form. From the undistorted crystal, DFT reached the same energy. Also relaxed: Se6 from its first guess, at the same energy (its largest move is Ge's 0.55 Å and its shortest new contact is Ge–Ge at 3.02 Å); Se3, 0.02 eV higher (its largest move is Ge's 0.56 Å and its shortest new contact is Ge–Ge at 3.01 Å); Se2 from its first guess, 0.03 eV higher (its largest move is Ge's 0.54 Å and its shortest new contact is Ge–Ge at 3.02 Å); Se7 from its first guess, 0.04 eV higher; Se4 from its first guess, 0.04 eV higher; Se1 from its first guess, 0.05 eV higher; Se7 from a pushed guess, 0.17 eV higher; Se1 from a pushed guess, 0.18 eV higher; Se5 from a pushed guess, 0.24 eV higher; Se1 from another pushed guess, 0.25 eV higher; Se6 from a pushed guess, 0.29 eV higher; Se2 from a pushed guess, 0.31 eV higher; and 2 more.", "The remaining notes are on the crystal's structure and ground state.", "At its size, the gap in r²SCAN+rVV10 is typically 20 to 40% too narrow, by our tests, and can be under half the real one."]}, "run_times": {"this_property": ["The learned potential PET-OMat, relaxations of a supercell with a vacancy (95 atoms, 7 defect positions): 2.4 min on 16 vCPUs (Intel Xeon).", "r²SCAN+rVV10 relaxation in a fixed cell, 30 runs (4 k-points): from 69 s (96 atoms, 5 steps) to 4.8 min (95 atoms, 21 steps) on 16 vCPUs (AMD EPYC), summing to 88 min.", "r²SCAN+rVV10 single point, 74 runs: from 17 s (32 atoms, 12 k-points) to 2.5 min (95 atoms, 4 k-points, spin-polarised) on 16 vCPUs (AMD EPYC), summing to 1.9 h.", "Together these used 54 vCPU-hours.", "Its runs, timed or not, include those on the perfect crystal, but not any shared ones behind its element's energy."]}}